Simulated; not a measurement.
{"formula": "YZrGe", "space_group": "I4/mmm", "property": "relaxed structure and formation energy", "method": {"name": "r²SCAN", "program": "dft", "known_error": "On alloys and other crystals with few anions or none in our tests, it missed measured formation enthalpies by 0.05 eV per atom and volumes by 1.5% on average. Its competing phases and elements may have used any of our builds. Put on one zero, their energies agreed within 0.13 meV per atom in nine of ten, but about one magnetic run in fifty ended in another state."}, "notes": ["A learned potential took the relaxation's first steps, and DFT finished it. No distortion of lower symmetry was looked for, except any that an order of spins or orbitals brings, so the crystal may be unstable against one.", "The hull is built from a list of measured and predicted phases of these elements, in the same method. Most of those were relaxed by a learned potential and then loosely by DFT, which in a few left the potential's cell as it was.", "In our tests the cohesive energies of 22 transition metals missed by 0.4 eV per atom on average, and a compound carries its elements' errors in proportion.", "The states at the Fermi level are averaged over about 0.1 eV.", "The formation energy is relative to hcp Y (ferromagnetic in r²SCAN, unlike the real metal; the moments lower that metal by about 40 meV per Y atom), ω-Zr (lower in r²SCAN than its usual form) and diamond Ge."], "caution": "Some of these results are doubtful; see the notes after them.", "structure": {"cell": {"a": 4.151, "c": 15.996}, "sites": [["Y", "4e", 0, 0, 0.178], ["Zr", "4c", 0, 0.5, 0], ["Ge", "4e", 0, 0, 0.3707]], "relaxed_in": "r²SCAN", "before_relaxation": {"source": "a calculated one, made by putting other elements into a structure from the Materials Project or the Crystallography Open Database and relaxing it with the learned potential PET-OMat", "space_group": "I4/mmm", "cell": {"a": 4.149, "c": 16.07}, "sites": [["Y", "4e", 0, 0, 0.1775], ["Zr", "4c", 0, 0.5, 0], ["Ge", "4e", 0, 0, 0.3691]]}}, "values": {"formation_energy_eV_per_atom": -0.791, "energy_above_hull_meV_per_atom": 27, "cohesive_energy_eV_per_atom": 5.35, "band_gap_eV": 0.0, "states_at_fermi_level_per_eV_per_atom": 0.87, "unenhanced_sommerfeld_coefficient_mJ_per_K2_per_mol_of_atoms": 2.05, "density_g_per_cm3": 6.09, "volume_Å3_per_atom": 22.97, "magnetic_order": "ferromagnetic", "kind_of_order_is_decided_in_this_method": true, "net_moment_μB_per_formula_unit": 0.74, "dimensions_of_bonding": 3, "is_polar": false, "nearest_neighbours_Å": {"Zr–Ge": 2.93, "Y–Ge": 3.04}, "neighbours": {"Y": "5 Ge (4 at 3.04 and 1 at 3.08 Å), 4 Zr at 3.52 Å and 4 Y at 3.73 Å", "Zr": "4 Ge at 2.93 Å, 4 Zr at 2.94 Å and 4 Y at 3.52 Å", "Ge": "4 Zr at 2.93 Å and 5 Y (4 at 3.04 and 1 at 3.08 Å)"}, "lowest_mixture_of_other_formulas": [{"formula": "Y5Ge3", "space_group": "P6_3/mcm", "share_of_atoms": 0.533, "formation_energy_eV_per_atom": -0.927, "structure_is_from": "the Materials Project"}, {"formula": "Zr2Ge", "space_group": "I4/mcm", "share_of_atoms": 0.4, "formation_energy_eV_per_atom": -0.806, "structure_is_by_analogy": true}, {"formula": "Zr", "share_of_atoms": 0.067}], "energy_above_that_mixture_meV_per_atom": 27}, "notes_on_the_results": {"notes": ["Another structure of this formula, one built by analogy with a form of YTiGe, in space group P4/nmm, lies 18 meV per atom below the crystal. That structure has a formation energy of −0.808 eV per atom and 23.2 Å³ per atom, and is listed with 6 atoms in its primitive cell. On its own mesh of k-points, that structure's gap is zero in r²SCAN.", "DFT often gives a metal weak moments that the real one lacks, so this one's may not be real."]}, "run_times": {"relaxation_and_ground_state": ["The learned potential PET-MAD, first guess at the structure, which DFT may not use (6 atoms): 11 s on 4 vCPUs (Intel Xeon).", "r²SCAN single point, 11 runs: from 4 s (6 atoms, 243 k-points, light settings) to 35 s (12 atoms, 144 k-points, spin-polarised, light settings) on 4 vCPUs, summing to 3.8 min.", "r²SCAN single point, 3 runs (spin-polarised, light settings): from 5 s (6 atoms, 243 k-points) to 12 s (12 atoms, 144 k-points) on 16 vCPUs (AMD EPYC), summing to 24 s.", "r²SCAN relaxation, 3 runs (spin-polarised): from 20 s (6 atoms, 400 k-points, 6 steps) to 8.1 min (12 atoms, 160 k-points, 4 steps) on 4 vCPUs, summing to 10 min.", "r²SCAN relaxation, 2 runs (12 atoms, spin-polarised): 33 s (160 k-points, 4 steps) and 2.4 min (400 k-points, 3 steps) on 16 vCPUs.", "r²SCAN single point with band energies (6 atoms, 800 k-points, bands at 172 k-points, spin-polarised): 1.7 min on 4 vCPUs (AMD EPYC 7R43).", "Together these used 2.0 vCPU-hours."]}}